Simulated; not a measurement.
{"formula": "Ba2LaSbO6", "space_group": "C2/m", "property": "infrared spectrum", "method": {"name": "r²SCAN, from the harmonic vibrations at Γ and the Born charges", "program": "dft", "known_error": "In our tests of r²SCAN on 200 measured infrared and Raman lines of 41 crystals, half of the frequencies were within 1.6% and nine in ten within 7%, soft ones worst, but no intensity was compared with a measurement."}, "notes": ["By symmetry, the optical modes are 7Ag + 5Bg, seen in Raman spectra alone; and 6Au + 9Bu, seen in infrared spectra alone.", "Only a few kinds of bond are examined in naming a mode's motion, so it may also stretch others.", "The lines are at their harmonic, transverse frequencies. Stability away from Γ wasn't calculated. Intensities are areas, averaged over directions and for a mole of the formula as it's written. A relative one has the largest as 100, and is null where symmetry forbids the line. Brackets give the direction of the field that is absorbed. Only the main shares of the kinetic energy are given.", "The values leave out spin–orbit coupling.", "The remaining notes are on the crystal's structure and ground state.", "The gap in r²SCAN is typically 20 to 30% too narrow, by our tests."], "caution": "Some of these results are doubtful; see the notes after them.", "structure": {"cell": {"a": 10.554, "b": 6.095, "c": 6.152, "beta": 125.24}, "sites": [["Ba", "4i", 0.2481, 0, 0.7441], ["La", "2a", 0, 0, 0], ["Sb", "2d", 0, 0.5, 0.5], ["O", "4i", 0.2721, 0, 0.2139], ["O", "8j", 0.0312, 0.2689, 0.3045]], "relaxed_in": "r²SCAN", "starting_structure": "a calculated one from the Materials Project"}, "values": {"infrared_active_lines": 15, "strongest_line_cm-1": 574, "its_intensity_km_per_mol": 1126, "total_intensity_km_per_mol": 8545, "highest_polar_longitudinal_frequency_cm-1": 683, "lines": [{"frequency_cm-1": 41, "symmetry": "Bg", "relative_intensity": null, "raman_active": true, "kinetic_energy": "O 98%", "motion": "turns SbO₆ groups"}, {"frequency_cm-1": 56, "symmetry": "Bg", "relative_intensity": null, "raman_active": true, "kinetic_energy": "O 90%", "motion": "turns SbO₆ groups"}, {"frequency_cm-1": 96, "symmetry": "Bg", "relative_intensity": null, "raman_active": true, "kinetic_energy": "Ba 87%"}, {"frequency_cm-1": 96, "symmetry": "Ag", "relative_intensity": null, "raman_active": true, "kinetic_energy": "Ba 99%"}, {"frequency_cm-1": 97, "symmetry": "Au (∥ b)", "relative_intensity": 30, "raman_active": false, "kinetic_energy": "Ba 55%, O 21%"}, {"frequency_cm-1": 102, "symmetry": "Ag", "relative_intensity": null, "raman_active": true, "kinetic_energy": "Ba 96%"}, {"frequency_cm-1": 104, "symmetry": "Bu (⊥ b)", "relative_intensity": 25, "raman_active": false, "kinetic_energy": "Ba 55%, O 18%, Sb 15%"}, {"frequency_cm-1": 116, "symmetry": "Bu (⊥ b)", "relative_intensity": 22, "raman_active": false, "kinetic_energy": "Ba 56%, Sb 16%"}, {"frequency_cm-1": 159, "symmetry": "Ag", "relative_intensity": null, "raman_active": true, "kinetic_energy": "O 96%", "motion": "turns SbO₆ groups"}, {"frequency_cm-1": 176, "symmetry": "Bu (⊥ b)", "relative_intensity": 52, "raman_active": false, "kinetic_energy": "La 63%, O 28%"}, {"frequency_cm-1": 177, "symmetry": "Au (∥ b)", "relative_intensity": 48, "raman_active": false, "kinetic_energy": "La 64%, O 28%"}, {"frequency_cm-1": 185, "symmetry": "Bu (⊥ b)", "relative_intensity": 60, "raman_active": false, "kinetic_energy": "La 61%, O 28%"}, {"frequency_cm-1": 218, "symmetry": "Au (∥ b)", "relative_intensity": 1, "raman_active": false, "kinetic_energy": "O 99%", "motion": "bends SbO₆ groups"}, {"frequency_cm-1": 232, "symmetry": "Au (∥ b)", "relative_intensity": 5, "raman_active": false, "kinetic_energy": "O 99%", "motion": "bends SbO₆ groups"}, {"frequency_cm-1": 262, "symmetry": "Bu (⊥ b)", "relative_intensity": 3, "raman_active": false, "kinetic_energy": "O 98%", "motion": "bends SbO₆ groups"}, {"frequency_cm-1": 319, "symmetry": "Au (∥ b)", "relative_intensity": 66, "raman_active": false, "kinetic_energy": "Sb 53%, O 44%", "motion": "bends SbO₆ groups"}, {"frequency_cm-1": 322, "symmetry": "Bu (⊥ b)", "relative_intensity": 73, "raman_active": false, "kinetic_energy": "Sb 51%, O 46%", "motion": "bends SbO₆ groups"}, {"frequency_cm-1": 328, "symmetry": "Bu (⊥ b)", "relative_intensity": 84, "raman_active": false, "kinetic_energy": "O 49%, Sb 48%", "motion": "bends SbO₆ groups"}, {"frequency_cm-1": 356, "symmetry": "Bg", "relative_intensity": null, "raman_active": true, "kinetic_energy": "O 99%", "motion": "bends SbO₆ groups"}, {"frequency_cm-1": 361, "symmetry": "Ag", "relative_intensity": null, "raman_active": true, "kinetic_energy": "O 99%", "motion": "bends SbO₆ groups"}, {"frequency_cm-1": 369, "symmetry": "Ag", "relative_intensity": null, "raman_active": true, "kinetic_energy": "O 100%", "motion": "bends SbO₆ groups"}, {"frequency_cm-1": 525, "symmetry": "Ag", "relative_intensity": null, "raman_active": true, "kinetic_energy": "O 100%", "motion": "stretches Sb–O antisymmetrically"}, {"frequency_cm-1": 528, "symmetry": "Bg", "relative_intensity": null, "raman_active": true, "kinetic_energy": "O 100%", "motion": "stretches Sb–O antisymmetrically"}, {"frequency_cm-1": 571, "symmetry": "Bu (⊥ b)", "relative_intensity": 96, "raman_active": false, "kinetic_energy": "O 94%", "motion": "stretches Sb–O antisymmetrically"}, {"frequency_cm-1": 574, "symmetry": "Au (∥ b)", "relative_intensity": 100, "raman_active": false, "kinetic_energy": "O 94%", "motion": "stretches Sb–O antisymmetrically"}, {"frequency_cm-1": 580, "symmetry": "Bu (⊥ b)", "relative_intensity": 95, "raman_active": false, "kinetic_energy": "O 94%", "motion": "stretches Sb–O antisymmetrically"}, {"frequency_cm-1": 721, "symmetry": "Ag", "relative_intensity": null, "raman_active": true, "kinetic_energy": "O 100%", "motion": "stretches Sb–O symmetrically"}]}, "ground_state": {"method": "r²SCAN", "program": "dft", "energy_above_hull_meV_per_atom": 0, "magnetic_order": "none"}, "notes_on_the_results": {"notes": ["The second strongest line, at 571 cm⁻¹, is 96% as strong as the strongest, so a small error could make them change places.", "The Born charges, as means over directions and each element's atoms, are 2.69 for Ba, 4.37 for La, 5.05 for Sb and −2.47 for O. A line's dipole needn't follow from the mean Born charges, since their principal values run from −3.48 to −1.89 for O.", "The remaining notes are on the crystal's structure and ground state.", "The crystal's relaxation began in space group P2_1/c with 20 atoms in the primitive cell, and ended within 0.03 Å of the higher symmetry of space group C2/m."]}, "run_times": {"this_property": ["r²SCAN DFPT Γ-point phonons, permittivity and Born charges with their ground state (10 atoms, 60 k-points, further k-points of its own for the field's response): 18 s on 16 vCPUs (AMD EPYC)."]}}